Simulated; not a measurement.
{"formula": "Ra2CuWO6", "space_group": "I4/mmm", "property": "relaxed structure and formation energy", "method": {"name": "r²SCAN", "program": "dft", "known_error": "On oxides and halides in our tests, it missed measured formation enthalpies by 0.07 eV per atom and volumes by 1% on average."}, "notes": ["A learned potential took the relaxation's first steps, and DFT finished it. No distortion of lower symmetry was looked for, except any that an order of spins or orbitals brings, so the crystal may be unstable against one.", "The values with spin–orbit coupling rest on a further run, with no atom moved and the spins started along c. All the others leave it out.", "The hull is built from a list of measured and predicted phases of these elements, in the same method. Most of those were relaxed by a learned potential and then loosely by DFT, which in a few left the potential's cell as it was.", "In our tests the cohesive energies of 22 transition metals missed by 0.4 eV per atom on average, and a compound carries its elements' errors in proportion.", "A label such as O1 counts that element's sites, in the structure's order.", "The formation energy is relative to bcc Ra, fcc Cu, bcc W and O₂ molecules.", "Our list of phases has no other structure of this formula, so none was compared.", "Nearly all the compounds of Ra from which the hull is built are copies of like elements' compounds, so a missing competing phase is likelier than usual.", "Radium has no stable isotope, so this crystal is radioactive.", "Its gap is called direct or indirect in the zone of the magnetic cell, which is twice as large as the crystal's primitive cell and folds its bands.", "r²SCAN can choose the wrong magnetic order, or give one to a crystal that really has none."], "caution": "Some of these results are doubtful; see the notes after them.", "values": {"formation_energy_eV_per_atom": -2.414, "energy_above_hull_meV_per_atom": 29, "cohesive_energy_eV_per_atom": 5.6, "band_gap_eV": 1.54, "gap_is_direct": false, "least_direct_gap_eV": 1.55, "density_g_per_cm3": 9.29, "volume_Å3_per_atom": 14.21, "magnetic_order": "antiferromagnetic", "kind_of_order_is_decided_in_this_method": true, "net_moment_μB_per_formula_unit": 0.0, "formation_energy_with_spin_orbit_eV_per_atom": -2.407, "band_gap_with_spin_orbit_eV": 1.52, "dimensions_of_bonding": 3, "is_polar": false, "nearest_neighbours_Å": {"W–O": 1.91, "Cu–O": 2.0, "Ra–O": 2.82}, "neighbours": {"Ra": "12 O (4 at 2.82 and 8 at 3.02 Å) [distorted RaO₁₂ cuboctahedron]", "Cu": "6 O (4 at 2.00 and 2 at 2.65 Å)", "W": "6 O (2 at 1.91 and 4 at 1.94 Å) [WO₆ octahedron]", "O1": "1 W at 1.91 Å, 1 Cu at 2.65 Å and 4 Ra at 2.82 Å", "O2": "1 W at 1.94 Å, 1 Cu at 2.00 Å (W–O–Cu 180°) and 4 Ra at 3.02 Å"}, "shortest_distances_of_other_pairs_Å": {"Ra–Cu": 3.6, "Ra–W": 3.6, "Ra–Ra": 3.95, "Cu–W": 3.95}, "lowest_mixture_of_other_formulas": [{"formula": "Ra2WO5", "space_group": "Pnma", "share_of_atoms": 0.8, "formation_energy_eV_per_atom": -2.86, "structure_is_by_analogy": true}, {"formula": "CuO", "space_group": "C2/c", "share_of_atoms": 0.2, "formation_energy_eV_per_atom": -0.771, "structure_is_from": "the Materials Project"}], "energy_above_that_mixture_meV_per_atom": 29}, "structure": {"cell": {"a": 5.584, "c": 9.117}, "sites": [["Ra", "4d", 0, 0.5, 0.25], ["Cu", "2a", 0, 0, 0], ["W", "2b", 0, 0, 0.5], ["O", "4e", 0, 0, 0.2905], ["O", "8h", 0.2538, 0.2538, 0]], "relaxed_in": "r²SCAN", "before_relaxation": {"source": "a guess, made by putting other elements into another crystal's structure, with its cell estimated from like compounds, by learned potentials and a fit to DFT's volumes", "space_group": "I4/mmm", "cell": {"a": 5.83, "c": 8.5}, "sites": [["Ra", "4d", 0, 0.5, 0.25], ["Cu", "2a", 0, 0, 0], ["W", "2b", 0, 0, 0.5], ["O", "4e", 0, 0, 0.2731], ["O", "8h", 0.2658, 0.2658, 0]]}}, "notes_on_the_results": {"notes": ["Through its 12 O, Ra shares faces with 6 Ra, 4 Cu and 4 W, and corners with 12 Ra. Through its 6 O, Cu shares faces with 8 Ra, and corners with 6 W. Through its 6 O, W shares faces with 8 Ra, and corners with 6 Cu.", "The relaxed crystal is itself among the listed phases, one built by analogy with a form of Ba₂CuWO₆.", "Without a U, the gap in r²SCAN of a compound with moments on an open d shell can be several times too narrow."]}, "run_times": {"relaxation_and_ground_state": ["The learned potential PET-MAD, first guess at the structure, which DFT may not use (10 atoms): 15 s on 4 vCPUs (AMD EPYC).", "r²SCAN single point, 9 runs: from 17 s (10 atoms, 128 k-points, light settings) to 71 s (20 atoms, 64 k-points, spin-polarised, light settings) on 4 vCPUs (Intel Xeon), summing to 6.8 min.", "r²SCAN single point, 4 runs (20 atoms, spin-polarised): from 31 s (64 k-points, light settings) to 51 s (108 k-points, light settings) on 16 vCPUs (Intel Xeon), summing to 2.5 min.", "r²SCAN relaxation, 2 runs (10 atoms, spin-polarised): 20 s (128 k-points, 2 steps) and 2.6 min (7×7×7 k-mesh, 14 steps) on 16 vCPUs (Intel Xeon).", "r²SCAN single point with band energies, 4 runs (20 atoms, spin-polarised): from 22 s (24 k-points, bands at 12 k-points) to 77 s (128 k-points, bands at 89 k-points) on 16 vCPUs (Intel Xeon), summing to 3.8 min.", "r²SCAN+SOC single point with band energies (20 atoms, 24 k-points, bands at 12 k-points): 65 s on 16 vCPUs (AMD EPYC).", "Together these used 3.2 vCPU-hours."]}}